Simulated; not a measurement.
{"formula": "NaCrSi2O6", "space_group": "C2/c", "property": "the elastic constants, and the bulk, shear and Young's moduli", "method": {"name": "small strains, starting from the crystal as relaxed in PBE+D3", "program": "our DFT code", "run_in": "PBE+D3", "as_run": ["Our DFT code strained the relaxed crystal, in PBE+D3."], "in_general": "The cell is strained slightly along each independent direction, its atoms are relaxed, and the elastic constants are read from the stresses, in the ground state's own method and magnetic order. The moduli are Hill's means for a dense polycrystal at 0 K. They say how a perfect crystal gives at first, and nothing of when it yields or breaks. Our DFT code, VASP or ABINIT gives the forces and stresses, and our own scripts fit the constants to them. Outside our DFT code they also relax the atoms, and they correct VASP's stress for its cutoff."}, "notes": ["Our DFT code strained the relaxed crystal, in PBE+D3."], "values": {"bulk_modulus_in_GPa": 121, "shear_modulus_in_GPa": 72, "Young's_modulus_in_GPa": 181}, "structure": {"cell": {"a": 9.631, "b": 8.712, "c": 5.28, "beta": 107.36}, "sites": [["Na", "4e", 0, 0.1992, 0.25], ["Cr", "4e", 0, 0.5915, 0.25], ["Si", "8f", 0.2075, 0.0925, 0.7679], ["O", "8f", 0.1136, 0.4188, 0.1371], ["O", "8f", 0.1393, 0.2607, 0.6936], ["O", "8f", 0.1457, 0.0116, 0.9945]], "relaxed_in": "PBE+D3", "starting_structure": "a measured one from the Crystallography Open Database"}, "notes_on_the_results": {"notes": ["Elastic constants in GPa (atoms relaxed under strains of about 1%, x along a and y in the plane of a and b): C₁₁ = 221, C₁₂ = 88.4, C₁₃ = 58.0, C₂₂ = 204, C₂₃ = 60.9, C₃₃ = 273, C₄₄ = 66.7, C₅₅ = 50.7, C₆₆ = 95.7, C₁₅ = 15.9, C₂₅ = 10.8, C₃₅ = 15.2, C₄₆ = −2.0.", "A polycrystal, by Hill's mean: bulk modulus 121 GPa, shear modulus 72.4 GPa, Young's modulus 181 GPa, Poisson's ratio 0.25."]}, "run_times": {"this_calculation": ["Our DFT code, PBE+D3 relaxation in a fixed cell for the elastic constants, 9 runs (20 atoms, 90 k-points, spin-polarised): from 34 s to 67 s (both of those: 5 steps) on 16 vCPUs, summing to 7.7 min."]}}